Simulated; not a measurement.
{"formula": "BaTiO3", "space_group": "C2/c", "property": "effective masses", "method": {"name": "r²SCAN without spin–orbit coupling or phonons, as the bare bands' conductivity masses, averaged over each edge's carriers at 300 K", "program": "The DFT code and BoltzTraP2 26.3.1"}, "notes": ["A carrier's mass is the harmonic mean over directions.", "The distance to the next band is the least at one k-point, among the states within 0.1 eV of the edge.", "Coordinates of k are in the reciprocal axes of the conventional cell.", "The remaining notes are on the crystal's structure and ground state.", "The crystal lies 113 meV per atom above another structure of this formula, a measured one (COD 9016624) in space group R3m.", "In a wide-gap oxide of Ti, V, Nb, Ta, Mo or W, the gap in r²SCAN is typically 0 to 15% below the measured edge of absorption, by our tests."], "caution": "Some of these results are doubtful; see the notes after them.", "values": {"electron_mass_mₑ": 15, "electron_masses_by_direction_mₑ": {"at 6° from the normal to the ab plane": 9.2, "along b": 19, "at 6° from a": 28}, "electron_density_of_states_mass_mₑ": 14, "effective_density_of_conduction_states_at_300_K_per_cm3": 1.4e+21, "conduction_bottom_at": "zone-boundary point k = (0, 1, 0)", "distance_to_the_next_conduction_band_eV": 0.0, "hole_mass_mₑ": 11, "hole_masses_by_direction_mₑ": {"at 13° from c": 6.8, "at 13° from the normal to the bc plane": 12, "along b": 26}, "hole_density_of_states_mass_mₑ": 11, "effective_density_of_valence_states_at_300_K_per_cm3": 9.1e+20, "valence_top_at": "zone-boundary point k = (0, 1, 0)", "distance_to_the_next_valence_band_eV": 0.01}, "measured": ["Measured on BaTiO3 (P4mm): electron mass 6.5 m_e (n-type).", "Measured on BaTiO3 (P4mm): electron mass 6.5 m_e.", "Measured on BaTiO3 (phase not stated): electron mass 10 m_e (smallest effective mass, slightly oxygen-deficient)."], "structure": {"cell": {"a": 10.982, "b": 10.933, "c": 6.082, "beta": 102.34}, "sites": [["Ba", "4e", 0, 0.098, 0.25], ["Ba", "4e", 0, 0.6803, 0.25], ["Ti", "8f", 0.2102, 0.4129, 0.2633], ["O", "8f", 0.1254, 0.1084, 0.6736], ["O", "8f", 0.1335, 0.2776, 0.1652], ["O", "8f", 0.1588, 0.4768, 0.5207]], "relaxed_in": "r²SCAN", "starting_structure": "a calculated one from the Alexandria database"}, "ground_state": {"method": "r²SCAN", "program": "dft", "energy_above_hull_meV_per_atom": 113, "magnetic_order": "none"}, "notes_on_the_results": {"on_the_method": {"known_error": "We have no test on bands as narrow as its electrons' and holes', whose masses depend strongly on the functional, and whose real carriers often hop as small polarons."}}, "run_times": {"this_property": ["r²SCAN single point with band energies, 5 runs (20 atoms, 30 k-points): from 10 s (bands at 47 k-points) to 42 s (bands at 258 k-points) on 16 vCPUs (AMD EPYC), summing to 2.6 min.", "r²SCAN single point with band energies (20 atoms, 30 k-points, bands at 1 k-point): 10 s on 4 vCPUs (AMD EPYC).", "BoltzTraP2, band interpolation and Boltzmann transport (20 atoms, 13 bands, 562 irreducible k-points): 7 s on 4 vCPUs (Intel Xeon).", "Together these used 42 vCPU-minutes."]}}